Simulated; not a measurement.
{"formula": "Ag2Au9Sb", "space_group": "P4/mmm", "property": "orbital make-up of the electronic states", "method": {"name": "r²SCAN, with Löwdin's projections of the states", "program": "our DFT code", "known_error": "In our tests on 61 crystals, our DFT code and VASP agreed within 0.05 eV on a centre and 1 point on a share nine times in ten, but another choice of orbitals often changes a share by 10 to 60% of itself, and typically moves a centre by 0.1 eV, or by 0.3 for an early metal's d and 0.7 for a metal's p."}, "notes": ["Our DFT code projects the states on free atoms' orbitals, made orthogonal by Löwdin's method, and our own script averages over energy, so counts and shares are approximate.", "A shell's centre is the mean energy of the middle 80% of its filled states, over all its element's atoms, and its marks are the means around their 10% and 90% points. Its count includes its share of the bonds, so a formally empty shell has one too.", "Energies are from the Fermi level, and states are counted down to −12 eV, or −17 for Sb 5s and Sb 5p. A shell may have gaps between its marks, so its centre is a mean and needn't be a level. Weight in a distant band can pull a mark far out, and the centre too.", "Densities of states are of both spins, and are converged to about 5%, except beside narrow peaks and in dips. Those at the Fermi level are averaged over about 0.1 eV, so beside a steep edge they take in its tail.", "These states are calculated without spin–orbit coupling, which would split Au 5d and Sb 5p."], "caution": "Some of these results are doubtful; see the notes after them.", "values": {"filled_shells": {"Ag 4d": {"electrons_per_atom": 9.9, "centre_eV": -4.56, "lower_mark_eV": -6.3, "upper_mark_eV": -2.8}, "Au 5d": {"electrons_per_atom": 9.8, "centre_eV": -4.34, "lower_mark_eV": -6.2, "upper_mark_eV": -2.5}, "Sb 5s": {"electrons_per_atom": 1.9, "centre_eV": -9.32, "lower_mark_eV": -11.5, "upper_mark_eV": -2.2}, "Sb 5p": {"electrons_per_atom": 3.5, "centre_eV": -4.18, "lower_mark_eV": -7.4, "upper_mark_eV": -0.5}}, "states_at_the_fermi_level_per_eV_per_atom": 0.28, "mean_states_per_eV_per_atom_in_ranges_from_the_fermi_level": {"−1.5 to 0 eV": 0.3, "−0.3 to 0 eV": 0.28, "0 to 0.3 eV": 0.3, "0 to 1.5 eV": 0.27}, "shares_at_the_fermi_level_percent": {"Au 5d": 23, "Sb 5p": 16, "Ag 4d": 3, "Sb 5s": 1, "the rest": 57}, "states_at_the_fermi_level_per_eV_per_atom_of_its_element": {"Ag 4d": 0.045, "Au 5d": 0.083, "Sb 5s": 0.041, "Sb 5p": 0.53}}, "structure": {"cell": {"a": 4.157, "c": 12.581}, "sites": [["Ag", "2g", 0, 0, 0.339], ["Au", "1c", 0.5, 0.5, 0], ["Au", "2e", 0, 0.5, 0.5], ["Au", "2h", 0.5, 0.5, 0.3396], ["Au", "4i", 0, 0.5, 0.1775], ["Sb", "1a", 0, 0, 0]], "relaxed_in": "r²SCAN", "starting_structure": "a calculated one from the Alexandria database"}, "ground_state": {"method": "r²SCAN", "program": "our DFT code", "energy_above_hull_meV_per_atom": 52, "magnetic_order": "none"}, "notes_on_the_results": {"notes": ["Within 1.5 eV of the Fermi level the density of states, per eV and atom and averaged over about 0.1 eV, is highest (0.39) at −0.70 eV. Within 1.5 eV of the Fermi level it is lowest (0.24) at −1.30 eV.", "The rest of the states lies in shells that aren't named, such as most elements' outer s, or in no orbital, as between the atoms. At the Fermi level it is so large that the named shells are a poor description. Most metals' empty p shells aren't projected on, so their neighbours' counts and shares take in part of that weight."]}, "run_times": {"this_property": ["Our DFT code, r²SCAN single point with density of states (12 atoms, 243 k-points, 1,536-point k-mesh for the density of states): 18 s on 16 vCPUs (AMD EPYC)."]}}